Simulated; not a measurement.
{"formula": "Sr3InGaSi2", "space_group": "Imm2", "property": "optical response and colour of a metal", "method": {"name": "r²SCAN", "program": "dft", "known_error": "In our tests on 21 metals, its reflectance near 633 nm missed the measured one by 4 percentage points in the median, but by 19 to 28 in copper, TiN and AuAl₂, and in an earlier test by 38 in VN."}, "notes": ["The spectrum is that of independent particles, without local fields or spin–orbit coupling. The free electrons' damping isn't calculated, but taken as 0.1 eV. The transitions between bands are smeared by 0.1 eV, and their lifetimes, which would smooth peaks and dips, are left out.", "A reflectance is a flat surface's at normal incidence, and the colour is that of its mirror reflection in daylight. They and ε are means over polarisations. The film is free-standing and has that mean ε, and the sunlight is AM1.5G. The sphere is far smaller than the wavelength, and a value for a range is a mean over photon energy.", "The lowest plasmon is taken as the first energy at which ε₁ rises through zero with an ε₂ under 2, or under 5 if that zero is sharp. The strongest peak of energy loss can lie far higher."], "values": {"unscreened_plasma_energy_of_free_electrons_eV": 2.43, "least_unscreened_plasma_energy_over_polarisations_eV": 0.96, "polarisation_of_plasmon_and_onset": "along a", "lowest_plasmon_eV": 0.7, "interband_onset_eV": 0.59, "width_of_clear_window_above_plasmon_eV": 0.0, "reflectance_percent": {"450 nm": 45, "550 nm": 44, "633 nm": 38, "650 nm": 38}, "permittivity_at_633_nm": {"ε1": 10, "ε2": 11}, "interband_ε2": {"0.5 eV": 6.2, "0.75 eV": 7.8, "1 eV": 11, "1.25 eV": 9.8, "1.5 eV": 10, "2 eV": 11, "3 eV": 13, "5 eV": 6.2}, "colour_CIELAB": {"L*": 71, "a*": -4, "b*": -2, "C*": 4}, "sunlight_absorbed_by_an_opaque_piece_percent": 59, "daylight_through_a_10_nm_film_percent": 28, "width_of_hyperbolic_range_eV": 0.44, "absorption_of_a_small_sphere_in_water_um2_per_um3": {"400 to 700 nm": 12, "700 to 1350 nm": 5.1}, "mean_interband_ε2_from_800_to_2500_nm": 8.9}, "structure": {"cell": {"a": 4.25, "b": 4.832, "c": 19.46}, "sites": [["Sr", "2a", 0, 0, 0], ["Sr", "2a", 0, 0, 0.3702], ["Sr", "2b", 0, 0.5, 0.6788], ["In", "2b", 0, 0.5, 0.2488], ["Ga", "2b", 0, 0.5, 0.1136], ["Si", "2a", 0, 0, 0.5446], ["Si", "2a", 0, 0, 0.8291]], "relaxed_in": "r²SCAN", "starting_structure": "a calculated one from the Open Quantum Materials Database"}, "ground_state": {"method": "r²SCAN", "program": "dft", "energy_above_hull_meV_per_atom": 42, "magnetic_order": "none"}, "notes_on_the_results": {"notes": ["The free electrons' plasma energy is 2.43 eV (3.1 along a, 2.7 along b and 1.0 along c). The plasmon is given for light polarised along a, where the crystal conducts best. With the transitions between bands, the lowest plasmon lies at 0.70 eV, where that polarisation's ε₁ rises through zero and ε₂, with the free electrons' part, is 4.4. With such a loss a zero counts only if its width is under a fifth of its energy, and this one's width is 0.14 eV, which depends on the assumed damping. By axis, the lowest plasmons are: 0.70 eV along a, none under 8 eV (a zero at 1.01 eV is too damped) along b and none under 8 eV (a zero at 0.17 eV is too damped) along c.", "Up to 8 eV, the mean ε₂ of the transitions between bands has a local peak of 17 at 2.3 eV. For light polarised along a, the ε₂ of the transitions between bands first reaches 1 at 0.59 eV. It is over 1 at the plasmon, so no clear window, in which it would stay under 1, opens there.", "At 633 nm, by axis, ε is 13 + 13i along a, 8.8 + 5.6i along b and 8.9 + 14i along c. Depending on the polarisation, it reflects 42% along a, 30% along b and 42% along c, a contrast of 12 points.", "Between 0.5 and 5 eV, a small sphere of it in water absorbs with its most prominent peak at 0.93 eV, where its cross-section for each volume is 8.6 μm² per μm³ and ε is −1.9 + 4.2i for the polarisation that absorbs most. By 5 eV that cross-section has risen further, to 84. The sphere's plasmon needs ε₁ near −3.5 and a small ε₂.", "From 0.3 eV, the lowest energy that is looked at, to 0.74 eV the crystal is hyperbolic: ε₁ is negative for one polarisation and positive for another, and in both larger in size than ε₂. The loss matters least at 0.40 eV, where ε is −40 + 15i along a, −26 + 32i along b and 22 + 2.4i along c. Its upper end is set by the negative ε₁, and just beyond it ε is −7.2 + 7.3i along b."]}, "run_times": {"this_property": ["r²SCAN single point with independent-particle optics (7 atoms, 320 k-points, 160-point k-mesh for the optics, 103 bands, k·p interpolation between the k-points): 98 s on 4 vCPUs (AMD EPYC)."]}}